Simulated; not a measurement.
{"formula": "AgAl3(BO3)4", "space_group": "R32", "property": "orbital make-up of the electronic states", "method": {"name": "r²SCAN, with Löwdin's projections of the states", "program": "our DFT code", "known_error": "In our tests on 61 crystals, our DFT code and VASP agreed within 0.05 eV on a centre and 1 point on a share nine times in ten, but another choice of orbitals often changes a share by 10 to 60% of itself, and typically moves a centre by 0.1 eV, or by 0.3 for an early metal's d and 0.7 for a metal's p."}, "notes": ["Our DFT code projects the states on free atoms' orbitals, made orthogonal by Löwdin's method, and our own script averages over energy, so counts and shares are approximate.", "A shell's centre is the mean energy of the middle 80% of its filled states, over all its element's atoms, and its marks are the means around their 10% and 90% points. Its count includes its share of the bonds, so a formally empty shell has one too.", "What a shell has below the lowest energy that is counted, as in the 2s bands of N, O and F, is left out, so its count can be short.", "Energies are from the Fermi level, and states are counted down to −12 eV. A shell may have gaps between its marks, so its centre is a mean and needn't be a level. Weight in a distant band can pull a mark far out, and the centre too.", "Densities of states are of both spins, and are converged to about 5%, except beside narrow peaks and in dips. Those at the Fermi level are averaged over about 0.1 eV, so beside a steep edge they take in its tail.", "The rest of the states lies in shells that aren't named, such as most elements' outer s, or in no orbital, as between the atoms. Most metals' empty p shells aren't projected on, so their neighbours' counts and shares take in part of that weight.", "The remaining notes are on the crystal's structure and ground state.", "Without a U, r²SCAN can turn an insulating oxide or halide with moments into a metal.", "r²SCAN can give a metal moments that are too large, or that the real one lacks, and can choose the wrong order."], "values": {"filled_shells": {"Ag 4d": {"electrons_per_atom": 9.4, "centre_eV": -2.74, "lower_mark_eV": -4.5, "upper_mark_eV": -0.9}, "Al 3p": {"electrons_per_atom": 0.7, "centre_eV": -4.77, "lower_mark_eV": -7.3, "upper_mark_eV": -2.0}, "B 2p": {"electrons_per_atom": 1.0, "centre_eV": -4.91, "lower_mark_eV": -6.7, "upper_mark_eV": -2.2}, "O 2p": {"electrons_per_atom": 5.0, "centre_eV": -3.19, "lower_mark_eV": -6.7, "upper_mark_eV": -0.7}}, "states_at_the_fermi_level_per_eV_per_atom": 0.11, "mean_states_per_eV_per_atom_in_ranges_from_the_fermi_level": {"−1.5 to 0 eV": 0.67, "−0.3 to 0 eV": 0.3, "0 to 0.3 eV": 0.11, "0 to 1.5 eV": 0.067}, "shares_at_the_fermi_level_percent": {"O 2p": 77, "Ag 4d": 19, "B 2p": 1, "the rest": 3}, "states_at_the_fermi_level_per_eV_per_atom_of_its_element": {"Ag 4d": 0.41, "Al 3p": 0.003, "B 2p": 0.004, "O 2p": 0.14}}, "structure": {"cell": {"a": 9.288, "c": 7.173}, "sites": [["Ag", "3a", 0, 0, 0], ["Al", "9d", 0.5588, 0, 0], ["B", "3b", 0, 0, 0.5], ["B", "9e", 0.445, 0, 0.5], ["O", "9e", 0.5918, 0, 0.5], ["O", "9e", 0.8517, 0, 0.5], ["O", "18f", 0.0352, 0.2222, 0.1865]], "relaxed_in": "r²SCAN", "starting_structure": "a calculated one from the Alexandria database"}, "ground_state": {"method": "r²SCAN", "program": "our DFT code", "energy_above_hull_meV_per_atom": 59, "magnetic_order": "ferromagnetic"}, "notes_on_the_results": {"notes": ["Within 1.5 eV of the Fermi level the density of states, per eV and atom and averaged over about 0.1 eV, is highest (0.94) at −0.85 eV. Within 1.5 eV of the Fermi level it is lowest (0.000) at the upper end of that range."]}, "run_times": {"this_property": ["Our DFT code, r²SCAN single point with density of states (20 atoms, 7×7×7 k-mesh, 12×12×12 k-mesh for the density of states, spin-polarised): 3.1 min on 16 vCPUs (AMD EPYC)."]}}